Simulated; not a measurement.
{"step": "TiI* → Ti* + I*", "face": "C49-TiSi₂(021)", "about": "Part of a network of reactions for the thermal atomic layer deposition of TiSi2 on itself. The slab was cut from the crystal at rev-vdW-DF2's lattice (a = 3.537, b = 13.585, c = 3.572 Å), and is 8.6 Å thick, with its lowest 56% of atoms held and Si outermost. In rev-vdW-DF2 it had the lowest surface energy, by only 0.1%, of 34 endings of 9 low-index faces that aren't polar, each in its smallest cell, at chemical potentials midway between those of the film's equilibria with its two neighbouring solids. In rev-vdW-DF2's tests of this slab with Cl, CO and an adatom, a finer k-mesh than the energies' moved an energy of adsorption by up to 0.010 eV (0.7%), a wider cell (where the site was the same) by 0.01 eV (0.8%), and more held layers by 0.04 eV (3.3%), where the percentages are of those energies' mean size. By rev-vdW-DF2's static energies this ending would take up more Si even at the film's Si-poor limit, so a lone fragment here binds to a face that would probably be partly covered. The solid TiSi2 of a cycle's reactions is the usual form, against which this one's static energy is -0.015 eV an atom in rev-vdW-DF2. The film is taken to be this form of the crystal, though it may grow in another, or be amorphous.", "method": "Plane-wave PAW DFT in our DFT code. rev-vdW-DF2 made the structures and vibrations, from starts that learned potentials proposed, and r²SCAN+rVV10, optB88-vdW and RPBE are single points on those structures. optB88-vdW is close kin to rev-vdW-DF2, so their agreement shows little, and RPBE has no dispersion, so it binds large fragments too weakly. A star marks what is adsorbed. Each fragment is alone in its cell on a clean face, where a film that grows is crowded and rough. Energies are electronic, with no zero-point energy unless they say so. The slab is Ti30Si60, with its lowest 50 atoms held, in a cell of 1.36 nm² by 25 Å, with a dipole correction. Its k-mesh is 2×2 shifted for structures and 3×3 for energies, which are extrapolated from a Gaussian smearing of 0.2 eV. Each energy had a search for lower electronic states. rev-vdW-DF2's also tested for a magnet, and the other methods have spin only where it found one. Wavenumbers are with the slab held still, so by the reduced mass the stretch of a bond to one of its atoms is too low, by up to about half where that atom is much the lighter. Reactants and products are each at their lowest found, and apart, from runs that aren't among those timed here. Atoms count as bonded within 1.22 times the sum of their covalent radii plus 0.1 Å, and hollows of different stacking aren't told apart.", "search": "The learned potential PET-MAD began 18 scans and 40 guesses with the bonds half made, and refined the lowest, which it also tried at 24 other places. Another learned potential climbed from 32 copies of the lowest tops. DFT tried 3 of the lowest paths, and a lower one may exist. Moves between sites and conformers are taken to be faster than the step. One calculator jumped between all these structures, which is the likely cause of any warning on its trajectory's energy.", "known_errors": ["Against 15 barriers of small molecules on Ru, Rh, Ir and NiAl, derived from measurements (three are those of functionals that match molecular beams, one of them RPBE), the mean absolute error was 0.41 eV (46% of the mean size) in rev-vdW-DF2, 0.50 (55%) in r²SCAN+rVV10, 0.35 (39%) in optB88-vdW and 0.16 (18%) in RPBE. On average rev-vdW-DF2 put the 7 from the gas 0.56 eV (77%) too low, the 5 splittings on the surface 0.29 eV (31%) too low and the 3 recombinations 0.28 eV (22%) too high. In rev-vdW-DF2, 29 differences between them of over 0.2 eV (0.87 on average) were 58% off, and 86% had the right sign. So rev-vdW-DF2 missed our pass mark (0.2 eV and 25%, with differences under 50% off and 85% right in sign). RPBE met it. Trends between faces are barely tested. No measured case had a halogen, a precursor or a large ligand, or was on Mo or a silicide.", "In all 26 whole reactions that were checked against tabulated enthalpies (of metal halides, carbonyls and RuO₄), all four methods put the way from the gaseous precursor to the film too far uphill, by a mean 1.6 to 1.9 eV a molecule (47% to 57% of the mean size). Their spread doesn't show this error, and how it's shared among the steps is unknown.", "A random 162 steps were searched again on PET-MAD alone, about three times as hard and from another seed. In rev-vdW-DF2 its top was over 0.1 eV lower (about 14% of a typical barrier) in 24, and that much higher in 11. Only 10 of the lower ones were converged saddles that lead to the products, and those were at most 0.5 eV lower.", "As a test of the program alone, VASP made r²SCAN+rVV10 single points on the same structures for 1099 steps of smaller fragments without spin. Its barriers differed from our DFT code's by a mean 0.004 eV (0.6% of their mean size), and by at most 0.03."], "outcome": "The top is a saddle that was converged on DFT's forces, with a negative curvature along its mode. DFT relaxations from its two sides gave the structures before and after it. Those could stop at 0.05 eV/Å, so either may be a shelf and no true minimum.", "top_above_the_reactants_eV": {"rev-vdW-DF2": 0.76, "r²SCAN+rVV10": 0.85, "optB88-vdW": 0.79, "RPBE": 1.06, "range": "0.30 eV, 35% of their mean size (0.09 eV without RPBE)"}, "reaction_energy_eV": {"rev-vdW-DF2": 0.5, "r²SCAN+rVV10": 0.49, "optB88-vdW": 0.58, "RPBE": 0.71, "range": "0.22 eV, 39% of their mean size (0.09 eV without RPBE)", "signs": "agree"}, "rates": {"about": "By transition-state theory, at kT/h over the highest in free energy of the top and the two sides, with no tunnelling, diffusion or count of equivalent paths. Where two fragments meet, a constant is per site, and is to be multiplied by both coverages. The adsorbate's atoms vibrate harmonically on a rigid slab, with imaginary modes and those under 50 cm⁻¹ raised to that, which understates the entropy of what is loosely bound.", "°C": [200, 300, 400], "forward": {"rev-vdW-DF2_zero_point_change_to_the_top_eV": -0.01, "rev-vdW-DF2_prefactor_over_the_top_at_300_°C_per_s": "1.5e+12", "log10_rate_constant_per_s": {"rev-vdW-DF2": [4.2, 5.6, 6.6], "r²SCAN+rVV10": [3.2, 4.8, 5.9], "optB88-vdW": [3.8, 5.3, 6.3], "RPBE": [1.0, 2.9, 4.3], "range": [3.2, 2.7, 2.3], "range_without_RPBE": [1.0, 0.8, 0.7]}}, "backward": {"rev-vdW-DF2_zero_point_change_to_the_top_eV": -0.01, "rev-vdW-DF2_prefactor_over_the_top_at_300_°C_per_s": "2.1e+12", "log10_rate_constant_per_s": {"rev-vdW-DF2": [9.7, 10.1, 10.5], "r²SCAN+rVV10": [8.5, 9.2, 9.7], "optB88-vdW": [10.1, 10.5, 10.8], "RPBE": [8.7, 9.3, 9.8], "range": [1.6, 1.3, 1.1], "range_without_RPBE": [1.6, 1.3, 1.1]}}}, "in_rev-vdW-DF2": {"apart": {"TiI*": "Ti to 4 Si and 2 Ti", "Ti*": "Ti to 4 Si and 2 Ti", "I*": "I to 1 Si and 1 Ti"}, "along_the_path": {"before": {"eV_against_the_top_on_the_structures_mesh": -0.71, "parting_Ti1–I2_Å": 2.59, "bonded": "Ti to 4 Si and 2 Ti"}, "top": {"eV_against_the_top_on_the_structures_mesh": 0.0, "parting_Ti1–I2_Å": 3.01, "bonded": "Ti to 4 Si and 2 Ti; I to 1 Ti"}, "after": {"eV_against_the_top_on_the_structures_mesh": -0.08, "parting_Ti1–I2_Å": 3.74, "bonded": "Ti to 4 Si and 2 Ti; I to 1 Si and 2 Ti"}}, "at_the_top": {"bonds_to_the_slab_Å": {"Ti1–Si(s)": [2.45, 2.55, 2.59, 2.88], "Ti1–Ti(s)": [2.61, 2.93], "I2–Ti(s)": [2.87]}, "own_bonds_Å": {"Ti1–I2": 3.01}, "bader_charge_e": 0.51, "bader_charges_e": {"Ti1": 1.0, "I2": -0.49}, "work_function_eV": {"clean": 4.95, "with_it": 4.59}, "d_band_centre_of_the_bonded_atoms_when_clean_eV": 1.01, "largest_move_of_a_slab_atom_Å": 1.02, "wavenumbers_cm-1": "9i 63 99 175 196 241", "structure_Å": "Ti1 0.00 0.00 0.58; I2 -1.30 2.54 1.54; Si(s) -0.19 -0.59 -1.93; Ti(s) -0.37 1.95 -1.11; Ti(s) 2.37 -0.38 -1.10; Si(s) -2.27 -0.11 -0.32; Si(s) 0.65 -2.33 -0.25; Si(s) 2.02 1.98 0.01"}}, "notes_on_the_results": {"doubts": ["The top moves an atom of the slab by 1.02 Å, so it doesn't simply lie on the face as that was cut."]}, "run_times": ["a search for a fragment's poses with the learned potential PET-MAD (92 atoms): 195 s on 16 vCPUs (Intel Xeon).", "a search for a step's saddles with the learned potential PET-MAD (92 atoms): 853 s on 16 vCPUs (AMD EPYC).", "rev-vdW-DF2 search for a saddle and its ends in our DFT code, with the learned potential PET-MAD choosing the steps, 2 runs (92 atoms): 559 to 771 s each on 16 vCPUs (AMD EPYC, Intel Xeon).", "rev-vdW-DF2 relaxation of a slab in our DFT code (90 atoms): 52 s on 16 vCPUs (Intel Xeon).", "rev-vdW-DF2 single point on a slab in our DFT code, with a search for lower electronic states, 3 runs (90 to 92 atoms): 31 to 958 s each on 16 vCPUs (AMD EPYC, Intel Xeon).", "r²SCAN+rVV10 single point on a slab in our DFT code, with a search for lower electronic states, 2 runs (90 to 92 atoms): 119 to 249 s each on 16 vCPUs (AMD EPYC, Intel Xeon).", "optB88-vdW single point on a slab in our DFT code, with a search for lower electronic states, 2 runs (90 to 92 atoms): 33 to 49 s each on 16 vCPUs (AMD EPYC).", "RPBE single point on a slab in our DFT code, with a search for lower electronic states, 2 runs (90 to 92 atoms): 44 to 47 s each on 16 vCPUs (AMD EPYC, Intel Xeon).", "searches for saddles and their ends with a learned potential, and not DFT (92 atoms): 15 s on one shared H100.", "rev-vdW-DF2 force constants of an adsorbate by finite differences in our DFT code (92 atoms): 176 s on 16 vCPUs (Intel Xeon)."]}